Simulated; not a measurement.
{"fragment": "CHNH2", "formula": "CH3N", "face": "tetragonal MoSi₂(112)", "about": "Part of a network of reactions for the thermal atomic layer deposition of MoSi2 on itself. The slab was cut from the crystal at rev-vdW-DF2's lattice (a = 3.215, c = 7.867 Å), and is 8.3 Å thick, with its lowest 57% of atoms held and Si outermost. In rev-vdW-DF2 it had the lowest surface energy of 19 endings of 9 low-index faces that aren't polar, each in its smallest cell, at chemical potentials midway between those of the film's equilibria with its two neighbouring solids. In rev-vdW-DF2's tests of this slab with Cl, CO and an adatom, a finer k-mesh than the energies' moved an energy of adsorption by up to 0.02 eV (1.8%), a wider cell (where the site was the same) by 0.03 eV (2.3%), and more held layers by 0.09 eV (7.4%), where the percentages are of those energies' mean size. Its outer atoms shift off their symmetric places, in patterns that lie within 0.02 eV a cell of one another. The film is taken to be this form of the crystal, though it may grow in another, or be amorphous.", "method": "Plane-wave PAW DFT. rev-vdW-DF2 made the structures and vibrations, from starts that learned potentials proposed, and r²SCAN+rVV10, optB88-vdW and RPBE are single points on those structures. optB88-vdW is close kin to rev-vdW-DF2, so their agreement shows little, and RPBE has no dispersion, so it binds large fragments too weakly. A star marks what is adsorbed. Each fragment is alone in its cell on a clean face, where a film that grows is crowded and rough. Energies are electronic, with no zero-point energy unless they say so. The slab is Mo24Si60, with its lowest 48 atoms held, in a cell of 1.24 nm² by 25 Å, with a dipole correction. Its k-mesh is 2×2 shifted for structures and 3×3 for energies, which are extrapolated from a Gaussian smearing of 0.2 eV. Each energy had a search for lower electronic states. rev-vdW-DF2's also tested for a magnet, and the other methods have spin only where it found one. Free molecules and solids were relaxed in rev-vdW-DF2 too, in cells and meshes of their own, and each method has one cutoff for them and the slab. Atoms count as bonded within 1.22 times the sum of their covalent radii plus 0.1 Å, and hollows of different stacking aren't told apart. Wavenumbers are with the slab held still, so by the reduced mass the stretch of a bond to one of its atoms is too low, by up to about half where that atom is much the lighter.", "search": "The learned potential PET-MAD relaxed 40 starts, which were made by docking it at random sites. It then tried 16 changes to the lowest. Another learned potential relaxed 96 more starts. DFT relaxed 5 of the proposed structures.", "known_errors": ["Against 9 binding energies of H, O and small molecules on Ru, Rh and Ir, derived from measurements, the mean absolute error was 0.33 eV (29% of the mean size) in rev-vdW-DF2, 0.49 (43%) in r²SCAN+rVV10, 0.33 (29%) in optB88-vdW and 0.29 (25%) in RPBE. In rev-vdW-DF2, all of them were too strong. RPBE's error is mostly that of NH₃ and two alkanes, which it binds too weakly or not at all. In rev-vdW-DF2, 7 differences between them of over 0.2 eV (0.61 on average) were 25% off, and 100% had the right sign. So rev-vdW-DF2 missed our pass mark (0.2 eV and 25%, with differences under 50% off and 85% right in sign). Trends between faces are barely tested. No measured case had a halogen, a precursor or a large ligand, or was on Mo or a compound.", "A random 75 early fragments were searched again, about three times as hard and from another seed. In rev-vdW-DF2 that found a state over 0.1 eV lower (3% of a mean formation energy) in 6 of them, by at most 0.8 eV. The larger ones among them had had about 50 to 65 starts on PET-MAD, where later ones have 112."], "formation_energy_eV": {"reaction": "CH4(g) + NH3(g) → CHNH2* + 2 H2(g)", "rev-vdW-DF2": 1.18, "r²SCAN+rVV10": 1.33, "optB88-vdW": 1.18, "RPBE": 1.89, "range": "0.71 eV, 51% of their mean size (0.15 eV without RPBE)", "signs": "agree"}, "in_rev-vdW-DF2": {"bonded": "C to 2 Si", "bonds_to_the_slab_Å": {"C1–Si(s)": [1.96, 1.97]}, "own_bonds_Å": {"C1–H2": 1.1, "C1–N3": 1.42, "N3–H4": 1.02, "N3–H5": 1.02}, "bader_charge_e": -1.01, "bader_charges_e": {"C1": -0.75, "H2": 0.05, "N3": -1.03, "H4": 0.36, "H5": 0.36}, "work_function_eV": {"clean": 4.58, "with_it": 4.11}, "largest_move_of_a_slab_atom_Å": 0.5, "wavenumbers_cm-1": "130 172 301 351 456 494 657 806 1055 1098 1295 1568 2958 3322 3458", "poses_and_their_eV_above_it_on_the_structures_mesh": [["C to 2 Si", 0.0], ["C to 2 Si", 0.04], ["C to 1 Mo and 1 Si; N to 1 Si", 0.08], ["C to 2 Si; N to 1 Si", 0.18]], "structure_Å": "C1 0.00 0.00 1.19; H2 -0.39 -0.80 1.84; N3 0.01 1.25 1.85; H4 0.58 1.97 1.40; H5 0.18 1.21 2.86; Si(s) -1.15 -0.22 -0.40; Si(s) 1.44 -0.75 0.09"}, "doubts": ["Some of these results are doubtful; see the notes after them."], "notes_on_the_results": {"doubts": ["It moves distant atoms of the slab by up to 0.43 Å, so its energy may include a change of the face itself."]}, "run_times": ["a search for a fragment's poses with the learned potential PET-MAD (89 atoms): 178 s on 16 vCPUs (AMD EPYC).", "relaxations with a learned potential, and not DFT (89 atoms): 7 s on one shared H100.", "rev-vdW-DF2 relaxation of a slab, 6 runs (84 to 89 atoms): 23 to 194 s each on 16 vCPUs (AMD EPYC).", "rev-vdW-DF2 single point on a slab, with a search for lower electronic states, 3 runs (84 to 89 atoms): 16 to 244 s each on 16 vCPUs (AMD EPYC).", "r²SCAN+rVV10 single point on a slab, with a search for lower electronic states, 2 runs (84 to 89 atoms): 92 to 145 s each on 16 vCPUs (AMD EPYC).", "optB88-vdW single point on a slab, with a search for lower electronic states, 2 runs (84 to 89 atoms): 29 to 57 s each on 16 vCPUs (AMD EPYC).", "RPBE single point on a slab, with a search for lower electronic states, 2 runs (84 to 89 atoms): 39 to 41 s each on 16 vCPUs (AMD EPYC).", "rev-vdW-DF2 force constants of an adsorbate by finite differences in the DFT code (89 atoms): 436 s on 16 vCPUs (AMD EPYC)."]}